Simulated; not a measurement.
{"formula": "Fr2PuO5", "space_group": "P4/mmm", "property": "magnetic ground state among collinear orders", "method": {"name": "r²SCAN+U (U = 1 eV on Pu)", "program": "dft", "known_error": "Our tests don't give its error for the magnetic order of a compound of Np or Pu, and it can choose the wrong order, or give one to a crystal that really has none."}, "notes": ["The moments are spins alone, and a site's is that within a sphere whose radius is about 0.4 of its atom's shortest bond.", "A label such as O1 counts that element's sites, in the structure's order.", "The values with spin–orbit coupling rest on a further run, with no atom moved and the spins started along c. All the others leave it out. A small change in an actinide's spin doesn't show that the coupling matters little.", "Nearly all the compounds of Fr from which the hull is built are copies of like elements' compounds, so a missing competing phase is likelier than usual.", "The moments on plutonium are the spins alone, without the orbital moment, which opposes the spin and is usually as large or larger. The real moments on plutonium, and their order, may be quite different, or they may vanish."], "caution": "Some of these results are doubtful; see the notes after them.", "structure": {"cell": {"a": 6.79, "c": 4.389}, "sites": [["Fr", "2e", 0, 0.5, 0.5], ["Pu", "1a", 0, 0, 0], ["O", "1b", 0, 0, 0.5], ["O", "4j", 0.194, 0.194, 0]], "relaxed_in": "r²SCAN+U (U = 1 eV on Pu)", "starting_structure": "a guess, made by putting other elements into another crystal's structure, with its cell estimated from like compounds, by learned potentials and a fit to DFT's volumes"}, "values": {"magnetic_order": "antiferromagnetic", "kind_of_order_is_decided_in_this_method": false, "net_moment_μB_per_formula_unit": 0.0, "site_moments_μB": {"Pu": [1.07, -1.07], "O1": [0.29, -0.29], "O2": [0.07, -0.07]}, "with_spin_orbit": {"sizes_of_spin_moments_μB": {"Pu": 1.09, "O": {"from": 0.03, "to": 0.17}}}, "without_it_on_the_same_k_points": {"sizes_of_spin_moments_μB": {"Pu": 1.07, "O": {"from": 0.07, "to": 0.29}}}, "list_of_orders": [{"order": "spins opposed in none of the Pu–Pu pairs at 4.39 Å and 3/4 at 6.79 Å", "energy_meV_per_magnetic_atom": -0.3}, {"order": "spins opposed in none of the Pu–Pu pairs at 4.39 Å and all at 6.79 Å", "energy_meV_per_magnetic_atom": -0.2}, {"order": "the ground state's order (spins opposed in none of the Pu–Pu pairs at 4.39 Å and half at 6.79 Å)", "energy_meV_per_magnetic_atom": -0.2}, {"order": "spins opposed in none of the Pu–Pu pairs at 4.39 Å and 1/4 at 6.79 Å", "energy_meV_per_magnetic_atom": -0.2}, {"order": "parallel spins", "energy_meV_per_magnetic_atom": 0}, {"order": "spins opposed in all of the Pu–Pu pairs at 4.39 Å and half at 6.79 Å", "energy_meV_per_magnetic_atom": 102}]}, "ground_state": {"method": "r²SCAN+U", "program": "dft", "energy_above_hull_meV_per_atom": 89}, "notes_on_the_results": {"notes": ["By their coarse meshes of k-points, the list's energies can be several meV off.", "The magnetic order is undecided, since the lowest states are too close to rank with confidence. One of them has a net moment of 2.0 μB per formula unit, and the values are for another. Spins are parallel out to 4.39 Å, and opposed in half of the Pu–Pu pairs at 6.79 Å and in half at 8.08 Å. The spins form alternating (100) layers, 6.8 Å apart. The pairs that O bridges at over 140° are Pu–O–Pu at 4.39 Å (180°), all parallel.", "This is the lowest state found from 14 collinear starts. The list's distances and energies, per Pu, are from rougher runs with fewer k-points, on the structure relaxed from parallel spins. With the full k-points, and relaxed only where that promised a gain, this state lies 0.6 meV per Pu below parallel spins. Relaxing this order promised next to no gain, so its structure is the one to which the parallel start relaxed. The order that is lowest in the list has no final run to set against this one, so the pattern of the opposed spins is in doubt. The list leaves out further states, from +33 up.", "The electrons with a U may settle in several states, and this is the lowest that a search found in this cell.", "The crystal comes out as a metal with its U, which suits insulators: a U favours moments, and an order of charges or orbitals that would open a gap can be missed.", "Spin–orbit coupling takes the ground state's density of states at the Fermi level from 0.48 to 0.31 per eV per atom."]}}